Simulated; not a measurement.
{"step": "Si–Si + HCl → Si–Cl + H–Si", "site": "a vacancy of O", "place": "2.0 Å into the amorphous SiO₂ from interface 1, strained Si₀.₇₅Ge₀.₂₅(001) under SiO₂", "stack": "SiO₂ on strained Si₀.₇₅Ge₀.₂₅(001)", "series": ["the reactions of one O vacancy (at O200, a vacancy of O) in a stack of SiO₂ on strained Si₀.₇₅Ge₀.₂₅(001), by the reagent", "the step Si–Si + HCl → Si–Cl + H–Si, at the O vacancy of amorphous SiO₂ in a stack of SiO₂ on strained Si₀.₇₅Ge₀.₂₅(001), by its depth at interface 1, strained Si₀.₇₅Ge₀.₂₅(001) under SiO₂"], "model": "The clean cell has 208 atoms and is 10.9 × 10.9 Å in the plane. It repeats 18 Å of Si₀.₇₅Ge₀.₂₅ and 12 Å of amorphous SiO₂, with no vacuum. In the plane the Si₀.₇₅Ge₀.₂₅ has r²SCAN's lattice constant of Si (a = 5.444 Å). The alloy is ordered, but its atoms that bond to the film's anions are all Si, and so are those that bear H. Its band edges are those of a 16-atom cell of another order, which in r²SCAN lay within 0.06 eV (about 10% of the gap) of the mean of six random 64-atom ones. The film is one small, fully bonded network of about 2.2 g/cm³, which stands in for the glass. The channel's atoms with one, two and three bonds to O number 2, 5 and 2 at interface 1, and 2, 5 and 0 at interface 2. The cell has the bonds of a model of SiO₂ on Si(001). That is one of 48 networks that were annealed by switching bonds under a model of springs, with six H atoms on chosen sorts of site. The learned potential PET-MAD relaxed the lowest, and r²SCAN chose among eight for a low energy, a clean gap, a small field in the channel and a usual density. The cell was aged until 47 anneals and pushes with PET-MAD proposed nothing that r²SCAN put 0.01 eV lower. r²SCAN then relaxed its atoms and its period. A real interface has many local structures, and this is only one. The disorder of so small a cell leaves a built-in field of about 0.5 V/nm in the film, in HSE06, which shifts its levels with depth. The alloy's order has two planes of pure Si and two of half Ge in turn, which a trend with depth will follow. The three planes beside interface 2 have no Ge.", "method": "Plane-wave PAW DFT in our DFT code, with waves that fade out about a cutoff of 510 eV and end at 561, the one k-point (¼, ¼, ¼) and 0.01 eV of Gaussian smearing. A model of springs sketched routes for this step, with its possible partners and the sides from which they meet. PET-MAD and another learned potential followed those, and proposed 2 routes. The meta-GGA r²SCAN took a single point at each one's top, and relaxed the ends of each, with all atoms free in a fixed lattice. It ran a climbing-image nudged elastic band of five inner images on 1 of them. The screened hybrid HSE06 then relaxed that route's ends and band again. The values in the double range-separated hybrid HISS are single points on HSE06's structures. The values in r²SCAN+rVV10 and the GGA RPBE are single points on r²SCAN's structures. The periodic images of each stage's fitted dipole are removed by this study's own model of layered dielectrics. Every functional's start, top and end were solved with a search for lower electronic states. This is one step at one site of one model, and another mechanism can be lower. The energies have no vibrations, tunnelling or temperature.", "known_errors": "Against 10 measured activation energies of H₂'s reaction with dangling bonds and of the H's loss, with zero-point terms, HSE06 was 0.35 eV off on average (16% of their size). That missed our marks, but beat predicting no change between like cases. The others' mean misses were: HISS 0.36 eV (17%), r²SCAN 0.39 eV (18%). At the Si and Ge of a channel, its barriers counted from H₂ in the gas were on average 0.33 eV too low (21%), and its energies to free an H atom 0.48 eV too high (18%). Some of the measured barriers count from H₂ dissolved in the oxide, which could move that first error by 0.1 eV (6%) either way. Those are all in Si, SiGe, SiC or SiO₂, and no other material's, passivant's or step's energy was checked. In 162 cases drawn at random, a wider search from another seed found a top over 0.1 eV lower in r²SCAN for 11, by up to 1.05 eV (65% of its barrier). In 124 cases, VASP's r²SCAN barrier on the same structures differed by 0.01 eV on average (0.9%). A site alone was relaxed once from the clean stack's structure, with no search for lower forms. ", "notes": ["In HSE06 and r²SCAN an atom over 5 Å away moves by over 0.4 Å between the ends, so the energies may include a change in the stack itself."], "conventions": "The reaction energy is the end's less the start's. Each is this route's own local minimum, with the reactants or the products side by side, and their lowest form can lie well under it. Atoms keep their numbers in the clean stack, but for added ones and the site's own H, which follow those, and z runs across the layers. Each near atom is given in one periodic image, so a bond may cross the cell's edge. An IAO charge is an atom's charge in our DFT code's intrinsic atomic orbitals.", "bonds_in_HSE06": {"broken": ["Si105–Si117", "Cl209–H210"], "formed": ["Si105–Cl209", "Si117–H210"]}, "barrier_eV": {"HSE06": 1.06, "HISS": 1.14, "r²SCAN": 0.93, "r²SCAN+rVV10": 0.93, "RPBE": 1.02}, "reverse_barrier_eV": {"HSE06": 2.42, "HISS": 2.76, "r²SCAN": 2.26, "r²SCAN+rVV10": 2.22, "RPBE": 1.89}, "reaction_energy_eV": {"HSE06": -1.36, "HISS": -1.62, "r²SCAN": -1.34, "r²SCAN+rVV10": -1.28, "RPBE": -0.87}, "eV over the neutral site alone and HCl in the gas": {"start": {"HSE06": 0.93, "HISS": 0.86, "r²SCAN": 0.7, "r²SCAN+rVV10": 0.41, "RPBE": 1.45}, "top": {"HSE06": 1.99, "HISS": 2.0, "r²SCAN": 1.63, "r²SCAN+rVV10": 1.34, "RPBE": 2.46}, "end": {"HSE06": -0.43, "HISS": -0.75, "r²SCAN": -0.64, "r²SCAN+rVV10": -0.87, "RPBE": 0.58}}, "agreement_of_the_functionals": {"spread_of_the_barrier": "0.21 eV, or 20% of HSE06's barrier", "all_give_the_reaction_energy_one_sign": true}, "paths": {"HSE06": {"distance_along_it_angstrom": [0.0, 1.02, 2.14, 3.2, 4.15, 5.36, 6.42], "uncorrected_energy_eV": [0.0, 0.25, 1.06, -0.01, -0.78, -1.25, -1.36], "lengths_angstrom": {"Si105–Si117": [2.48, 2.54, 2.87, 3.04, 3.21, 3.49, 3.6], "Si105–Cl209": [3.11, 3.23, 2.98, 2.6, 2.17, 2.1, 2.08], "Si117–H210": [3.18, 2.51, 1.77, 1.55, 1.49, 1.47, 1.46], "Cl209–H210": [1.29, 1.29, 1.69, 2.48, 2.58, 2.6, 2.57]}}, "r²SCAN": {"distance_along_it_angstrom": [0.0, 1.13, 2.17, 3.36, 4.27, 5.39, 6.64], "uncorrected_energy_eV": [0.0, 0.26, 0.93, -0.21, -0.81, -1.2, -1.34], "lengths_angstrom": {"Si105–Si117": [2.48, 2.55, 2.87, 3.05, 3.24, 3.49, 3.61], "Si105–Cl209": [3.15, 3.26, 3.01, 2.53, 2.17, 2.11, 2.09], "Si117–H210": [3.17, 2.48, 1.77, 1.55, 1.49, 1.47, 1.46], "Cl209–H210": [1.3, 1.3, 1.7, 2.53, 2.61, 2.62, 2.59]}}}, "hydrogen's_vibrations_in_r²SCAN": {"moving_atoms_with_all_others_held": ["H210"], "harmonic_modes_per_cm": {"start": [412, 620, 2656], "top": ["841i", 1008, 1329], "end": [797, 1034, 2255]}, "zero_point_energy_to_add_eV": {"barrier": {"H": -0.084, "D": -0.059}, "reverse_barrier": {"H": -0.108, "D": -0.077}, "reaction_energy": {"H": 0.025, "D": 0.017}}}, "rates": {"about": "Estimates as (kT/h) exp(−barrier/kT), with any zero-point term above, and with no entropy or tunnelling. They are for atoms that already lie as at that end, so the supply of a reactant isn't in them. A barrier under 0.15 eV has none, nor has a path with no top between its ends, or an end that is held or that lies over a dip. The isotope ratio is from the harmonic partition functions of the modes above. An error of 0.1 eV is a factor of 18 at 125 °C, and of 6 at 400 °C.", "forward at 125 °C": {"log10_per_second": {"HSE06": 0.6, "HISS": -0.4, "r²SCAN": 2.2, "r²SCAN+rVV10": 2.2, "RPBE": 1.1}, "spread_in_decades": 2.6, "rate_over_that_with_D_for_every_moving_H": 2.5}, "forward at 400 °C": {"log10_per_second": {"HSE06": 5.8, "HISS": 5.2, "r²SCAN": 6.8, "r²SCAN+rVV10": 6.8, "RPBE": 6.1}, "spread_in_decades": 1.6, "rate_over_that_with_D_for_every_moving_H": 1.9}, "reverse at 125 °C": {"log10_per_second": {"HSE06": -16.3, "HISS": -20.7, "r²SCAN": -14.3, "r²SCAN+rVV10": -13.8, "RPBE": -9.6}, "spread_in_decades": 11.1, "rate_over_that_with_D_for_every_moving_H": 2.7}, "reverse at 400 °C": {"log10_per_second": {"HSE06": -4.2, "HISS": -6.7, "r²SCAN": -3.0, "r²SCAN+rVV10": -2.7, "RPBE": -0.2}, "spread_in_decades": 6.5, "rate_over_that_with_D_for_every_moving_H": 1.9}}, "electrons_in_HSE06": {"gap of Si₀.₇₅Ge₀.₂₅, eV": 0.91, "start": {"iao_charges": {"Cl209": -0.15, "H210": 0.22, "Si117": 1.43, "Si105": 0.48}}, "top": {"iao_charges": {"Cl209": -0.46, "H210": 0.03, "Si117": 1.56, "Si105": 0.67}, "localised orbitals over the valence edge of Si₀.₇₅Ge₀.₂₅": [{"eV": -2.71, "spin": "both", "filling": 1.0, "largest_shares": {"Cl209": 0.28}}]}, "end": {"iao_charges": {"Cl209": -0.26, "H210": -0.22, "Si117": 1.57, "Si105": 0.83}}}, "ends_in_HSE06": {"start": [{"atom": "Cl209", "bonds_angstrom": {"H210": 1.292}}, {"atom": "H210", "bonds_angstrom": {"Cl209": 1.292}}, {"atom": "Si117", "bonds_angstrom": {"O198": 1.623, "O183": 1.631, "O206": 1.644, "Si105": 2.478}, "bond_angles_degrees": [93.4, 102.8, 105.2, 113.5, 120.1, 121.0]}, {"atom": "Si105", "bonds_angstrom": {"O174": 1.678, "Si100": 2.358, "Ge103": 2.443, "Si117": 2.478}, "bond_angles_degrees": [89.9, 98.2, 101.7, 114.4, 115.3, 134.7]}], "end": [{"atom": "Cl209", "bonds_angstrom": {"Si105": 2.082}}, {"atom": "H210", "bonds_angstrom": {"Si117": 1.465}}, {"atom": "Si117", "bonds_angstrom": {"H210": 1.465, "O183": 1.619, "O206": 1.622, "O198": 1.625}, "bond_angles_degrees": [104.3, 108.5, 109.5, 110.9, 111.5, 111.8]}, {"atom": "Si105", "bonds_angstrom": {"O174": 1.634, "Cl209": 2.082, "Si100": 2.251, "Ge103": 2.433}, "bond_angles_degrees": [92.5, 105.1, 109.3, 112.8, 115.0, 121.4]}]}, "near_atoms_in_HSE06_angstrom": {"start": {"H210": [-1.71, 0.32, -0.34], "Cl209": [-1.28, 1.41, 0.2], "Si117": [0.8, -0.59, 1.38], "Si105": [1.38, 0.22, -0.89], "O183": [-0.7, -1.13, 1.69], "O206": [1.14, 0.86, 2.09], "O174": [2.03, 1.62, -0.22], "Si135": [1.69, 2.16, 1.27], "Si100": [0.17, 1.23, -2.65], "O198": [1.74, -1.66, 2.15], "O190": [-2.76, -1.03, -1.24], "H106": [-0.76, 2.29, -2.2], "O208": [-0.88, -2.69, -2.05], "O172": [0.6, 3.35, 1.35], "Si99": [-2.09, -1.72, -2.58], "Ge103": [2.98, -1.16, -2.11], "Si126": [-1.46, -2.15, 2.69], "O204": [-3.88, -0.08, 0.92], "Si92": [-1.07, -0.18, -4.02], "Si131": [-4.19, -0.62, -0.57], "O192": [-3.46, 2.64, 1.4], "Si134": [-4.07, 1.22, 1.88], "Si137": [3.17, -2.23, 2.62], "O203": [1.11, -4.31, -1.36], "O201": [4.07, -2.08, 1.28], "O168": [-0.37, -2.97, 3.57], "Si125": [4.17, -2.35, -0.33], "Ge93": [1.73, 2.56, -3.86], "O196": [-4.81, 0.63, -1.38], "O152": [3.64, -3.89, -0.53], "O197": [-3.66, 3.87, -0.89]}, "top, those over 0.1 Å from the start": {"H210": [0.0, 0.0, 0.0], "Cl209": [-1.21, 1.18, 0.06], "Si117": [0.65, -0.58, 1.54], "Si105": [1.41, 0.33, -1.07], "O183": [-0.82, -1.1, 1.94], "Si100": [0.12, 1.35, -2.71], "O190": [-2.82, -1.17, -1.28], "H106": [-0.74, 2.45, -2.25], "Si126": [-1.54, -2.23, 2.83], "O192": [-3.35, 2.54, 1.33], "Si134": [-3.96, 1.15, 1.87]}, "end, those over 0.1 Å from the start": {"H210": [1.37, -1.25, 0.71], "Cl209": [-0.6, -0.04, -0.41], "Si117": [0.91, -0.75, 2.01], "Si105": [1.17, 0.55, -1.33], "O183": [-0.65, -1.09, 2.26], "O174": [1.9, 1.53, -0.26], "Si100": [0.07, 1.6, -2.99], "O198": [1.82, -1.54, 3.09], "O190": [-3.07, -1.17, -1.45], "H106": [-0.86, 2.55, -2.33], "O208": [-1.0, -2.68, -2.16], "O172": [0.71, 3.32, 1.4], "Si99": [-2.18, -1.68, -2.7], "Ge103": [2.78, -1.08, -2.16], "Si126": [-1.49, -2.27, 2.96], "O204": [-3.78, -0.14, 0.82], "Si92": [-1.14, -0.07, -4.08], "Si131": [-4.32, -0.6, -0.63], "O192": [-3.22, 2.49, 1.24], "Si134": [-3.88, 1.12, 1.83], "Si137": [3.28, -2.22, 2.88], "O203": [0.98, -4.27, -1.38], "O201": [3.7, -2.02, 1.32], "O168": [-0.41, -3.19, 3.73], "Si125": [3.91, -2.23, -0.28], "Ge93": [1.73, 2.79, -4.1], "O196": [-4.93, 0.72, -1.35], "O152": [3.5, -3.78, -0.59]}}, "run_times": ["r²SCAN relaxation in our DFT code (208 atoms): 37 s on 16 vCPUs (AMD EPYC).", "r²SCAN single point with a search for lower states in our DFT code, 5 runs (207 to 209 atoms): 79 to 275 s each on 16 vCPUs (AMD EPYC, Intel Xeon).", "sketches of the reaction's routes from a model of springs: 4 s on 2 vCPUs (AMD EPYC).", "searches for saddles and their ends with a learned potential, and not DFT (209 atoms): 22 s on one shared H100.", "r²SCAN single point in our DFT code, 2 runs (209 atoms): 35 to 36 s each on 16 vCPUs (AMD EPYC, Intel Xeon).", "r²SCAN relaxation of a reaction's end in our DFT code, 5 runs (207 to 209 atoms): 59 to 188 s each on 16 vCPUs (AMD EPYC, AMD EPYC 9755, Intel Xeon, Intel Xeon 6975P-C).", "search of the reaction's routes with the learned potential PET-MAD (209 atoms): 604 s on 16 vCPUs (AMD EPYC).", "r²SCAN elastic band in our DFT code (209 atoms): 989 s on 16 vCPUs (Intel Xeon 6975P-C).", "HSE06 relaxation in our DFT code (208 atoms): 221 s on 16 vCPUs (AMD EPYC).", "HSE06 single point with a search for lower states in our DFT code, 2 runs (207 to 208 atoms): 29 to 34 s each on one H100.", "HSE06 relaxation of a reaction's end in our DFT code, 2 runs (209 atoms): 191 to 198 s each on 16 vCPUs (AMD EPYC).", "HSE06 elastic band in our DFT code (209 atoms): 2,108 s on 32 vCPUs (Intel Xeon).", "HSE06 single point with a search for lower states in our DFT code, 3 runs (209 atoms): 381 to 446 s each on 32 vCPUs (AMD EPYC).", "HSE06 relaxation of a reaction's end in our DFT code (207 atoms): 14 s on one H100.", "HISS single point with a search for lower states in our DFT code, 3 runs (209 atoms): 594 to 603 s each on 32 vCPUs (AMD EPYC, Intel Xeon).", "HISS single point with a search for lower states in our DFT code (208 atoms): 58 s on one H200.", "HISS single point with a search for lower states in our DFT code (207 atoms): 44 s on one H100.", "RPBE single point with a search for lower states in our DFT code, 5 runs (207 to 209 atoms): 51 to 86 s each on 16 vCPUs (AMD EPYC, Intel Xeon).", "r²SCAN+rVV10 single point with a search for lower states in our DFT code, 5 runs (207 to 209 atoms): 75 to 303 s each on 16 vCPUs (AMD EPYC, Intel Xeon).", "r²SCAN displacements of hydrogen in our DFT code, 3 runs (209 atoms): 101 to 352 s each on 16 vCPUs (AMD EPYC, Intel Xeon)."]}